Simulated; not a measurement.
{"material": "amorphous Si₀.₇Al₀.₃N₁.₂₃ on GaN", "family": "amorphous insulators on GaN and silicon carbide", "design": {"channel": "GaN", "host": "Si", "guest": "Al", "share": 0.3, "nitrogen": 1}, "what": "one cell of amorphous Si₀.₇Al₀.₃N₁.₂₃", "formula": "Al18N74Si42", "method": "Quenched from the melt with the learned potential PET-MAD, which also gave the vibrations, and relaxed with its cell in r²SCAN (our DFT code). The gap with vibrations is from one snapshot, so its difference from the gap at rest is noisy. A gap is at Γ. It passes over one filled level for every 20 anions, and up to as many empty ones that are spread over fewer than ten atoms. The optical permittivity is from r²SCAN in VASP.", "check_against_measurements": {"summary": "Barriers for holes were compared with 18 photoemission values from three groups, mostly of simple oxides on GaN. A change of insulator within one group's values was 0.63 eV off, against 1.03 eV for predicting no change, but among the metal oxides alone it was hardly better than predicting no change. Barriers for electrons failed the same check (1.6 eV off, no better than no change), and oxynitrides, the interface's own dipole and the other properties are unchecked.", "properties": {"barrier for holes": {"bar": "missed, with an error in a change of 0.63 eV, where 0.5 was allowed and predicting no change gives 1.03", "least_change_taken_as_resolved": "0.65 eV"}}, "failed": {"barrier for electrons": "an error in a change of 1.63 eV, against a bar of 0.50 and 1.60 for predicting no change"}}, "known_limit": "Against 12 measured cases on GaN and SiC, ten of this method's conduction edges were within about 0.8 eV, as often high as low. MgO's was about 3 eV too low, and that of an oxide of Al and Ti 1.5 eV too high. So a change in the barrier for electrons between insulators was no better than predicting none.", "caveats": ["By our own rule, a cell is partly crystallised if its cations' strongest Bragg peak is over half a perfect crystal's. Glassy ones have 0.15 to 0.4 of it, and some lie between.", "The hybrid's gaps of these glasses can miss those of real films by about 2 eV either way. Silica's is 9.9 eV against a measured 8.9 (Afanas'ev and Stesmans, 2000), and MgO's barriers on GaN are 2.3 eV for holes and 0.1 for electrons, against a measured 1.2 and 2.8 (Supardan and colleagues, 2019)."], "quench_ps": 13.8, "partly_crystallised": false, "density_g_cm3": 2.847, "optical_permittivity_zz": 4.035, "gap_ev": {"r2scan": 3.282, "hse06": 4.158, "dielectric_dependent_pbe0": 4.886, "dielectric_dependent_pbe0_with_vibrations": 4.802}, "cations": {"Al": {"anions_around": 3.889, "median_bond_angstrom": 1.86}, "Si": {"anions_around": 3.976, "median_bond_angstrom": 1.738}}, "largest_force_left_ev_angstrom": 0.033, "structure_from_learned_potential": {"lattice_angstrom": [[11.647, 0.0, 0.0], [0.0, 11.647, 0.0], [0.0, 0.0, 11.647]], "sites_fractional": [["Al", 0.9767, 0.1723, 0.1992], ["N", 0.0456, 0.6012, 0.1065], ["N", 0.6983, 0.7831, 0.5706], ["Si", 0.172, 0.4564, 0.4634], ["N", 0.2771, 0.5505, 0.5314], ["N", 0.9289, 0.8493, 0.3074], ["N", 0.2373, 0.3237, 0.5097], ["N", 0.4593, 0.6834, 0.3969], ["Al", 0.5389, 0.792, 0.4945], ["Al", 0.9485, 0.9102, 0.4527], ["N", 0.4619, 0.7366, 0.9668], ["N", 0.1698, 0.465, 0.3122], ["N", 0.6687, 0.5672, 0.9646], ["N", 0.034, 0.7881, 0.8243], ["Si", 0.5825, 0.1759, 0.3582], ["N", 0.0997, 0.182, 0.9342], ["N", 0.049, 0.3161, 0.7487], ["Al", 0.3165, 0.4037, 0.0402], ["Si", 0.0749, 0.3093, 0.0139], ["N", 0.6391, 0.8072, 0.2691], ["N", 0.3494, 0.608, 0.7879], ["N", 0.6999, 0.3087, 0.9262], ["Al", 0.5361, 0.0293, 0.8112], ["Al", 0.9679, 0.3598, 0.6209], ["Si", 0.3478, 0.6785, 0.49], ["Al", 0.722, 0.5492, 0.1184], ["Si", 0.6928, 0.407, 0.2806], ["Al", 0.8733, 0.6998, 0.3235], ["N", 0.4782, 0.9435, 0.1558], ["Si", 0.0911, 0.5873, 0.2553], ["Si", 0.3788, 0.0087, 0.4022], ["N", 0.6388, 0.0624, 0.2733], ["Al", 0.1246, 0.5531, 0.9713], ["N", 0.2773, 0.4271, 0.7304], ["Si", 0.7273, 0.8143, 0.1517], ["N", 0.5337, 0.1884, 0.8156], ["Si", 0.1431, 0.0116, 0.566], ["N", 0.8809, 0.2413, 0.549], ["N", 0.4266, 0.2454, 0.6195], ["Al", 0.3401, 0.8556, 0.6736], ["Si", 0.6043, 0.7012, 0.9388], ["N", 0.6729, 0.2988, 0.6535], ["Si", 0.5613, 0.9329, 0.2807], ["Al", 0.8103, 0.0369, 0.013], ["Si", 0.3951, 0.4705, 0.8147], ["Si", 0.7406, 0.3052, 0.522], ["Si", 0.2912, 0.3126, 0.6481], ["N", 0.0742, 0.2859, 0.1577], ["N", 0.2296, 0.6715, 0.9915], ["N", 0.8499, 0.4045, 0.7481], ["N", 0.4556, 0.9791, 0.949], ["Si", 0.1488, 0.0665, 0.0107], ["Si", 0.4235, 0.0605, 0.0734], ["N", 0.1687, 0.9767, 0.8982], ["N", 0.8103, 0.6892, 0.1654], ["N", 0.4221, 0.7583, 0.595], ["N", 0.6808, 0.0709, 0.9344], ["Si", 0.9113, 0.1163, 0.6373], ["N", 0.0558, 0.0958, 0.6633], ["N", 0.8666, 0.0217, 0.5333], ["N", 0.1751, 0.4086, 0.9855], ["Al", 0.3245, 0.9665, 0.8689], ["Si", 0.1855, 0.8452, 0.3606], ["N", 0.5865, 0.3032, 0.2865], ["N", 0.6523, 0.7152, 0.8024], ["N", 0.2916, 0.8196, 0.8206], ["N", 0.1539, 0.7367, 0.2562], ["Si", 0.0089, 0.6534, 0.7594], ["N", 0.8765, 0.1243, 0.3128], ["Si", 0.3342, 0.7024, 0.8974], ["Si", 0.7616, 0.0256, 0.8159], ["Si", 0.7651, 0.2879, 0.7696], ["N", 0.0237, 0.5412, 0.85], ["Si", 0.6655, 0.8164, 0.7046], ["Si", 0.252, 0.5659, 0.6796], ["N", 0.2875, 0.0763, 0.524], ["N", 0.4271, 0.1532, 0.366], ["Al", 0.1446, 0.7416, 0.0996], ["N", 0.937, 0.3501, 0.9699], ["N", 0.0974, 0.9548, 0.4395], ["N", 0.8674, 0.9537, 0.8921], ["N", 0.3256, 0.3412, 0.1788], ["N", 0.8189, 0.6268, 0.4575], ["N", 0.2202, 0.7597, 0.4728], ["N", 0.6331, 0.5371, 0.2457], ["N", 0.9975, 0.8229, 0.0659], ["Si", 0.536, 0.2923, 0.708], ["N", 0.657, 0.9541, 0.7419], ["Si", 0.506, 0.8637, 0.0338], ["Si", 0.9679, 0.4067, 0.8353], ["Si", 0.1118, 0.7651, 0.5749], ["Si", 0.96, 0.9134, 0.1812], ["N", 0.2806, 0.9491, 0.3121], ["Si", 0.9265, 0.6826, 0.0736], ["N", 0.1288, 0.6522, 0.6711], ["N", 0.1747, 0.8919, 0.654], ["N", 0.8261, 0.1458, 0.7577], ["Al", 0.7814, 0.6229, 0.8329], ["Si", 0.9337, 0.8291, 0.9206], ["N", 0.1972, 0.1999, 0.3199], ["Al", 0.5863, 0.4408, 0.9106], ["N", 0.2764, 0.0756, 0.088], ["N", 0.8097, 0.9496, 0.1464], ["N", 0.6879, 0.183, 0.458], ["Al", 0.4633, 0.2761, 0.193], ["N", 0.0222, 0.4561, 0.5093], ["N", 0.6459, 0.8133, 0.0302], ["N", 0.4333, 0.4477, 0.9564], ["Al", 0.2047, 0.0642, 0.2331], ["Si", 0.2892, 0.2084, 0.4309], ["N", 0.7811, 0.4011, 0.4107], ["N", 0.9684, 0.785, 0.5478], ["Al", 0.569, 0.6609, 0.2997], ["N", 0.8328, 0.1701, 0.1013], ["N", 0.5054, 0.185, 0.0661], ["Si", 0.8127, 0.3122, 0.0422], ["N", 0.8707, 0.6513, 0.7052], ["N", 0.9619, 0.5705, 0.3118], ["Si", 0.1506, 0.8675, 0.8029], ["Si", 0.5989, 0.1923, 0.9471], ["Si", 0.1918, 0.3284, 0.2404], ["Si", 0.7723, 0.0825, 0.2194], ["Si", 0.8378, 0.7096, 0.5735], ["N", 0.773, 0.4008, 0.1493], ["Si", 0.3557, 0.1192, 0.6578], ["N", 0.5242, 0.4274, 0.761], ["Si", 0.8277, 0.1326, 0.4484], ["N", 0.8648, 0.7014, 0.9438], ["N", 0.501, 0.9321, 0.4161], ["N", 0.2511, 0.1919, 0.7293], ["N", 0.4002, 0.9987, 0.7237], ["Si", 0.1121, 0.1895, 0.7786], ["N", 0.0569, 0.0334, 0.1502], ["Si", 0.9021, 0.5069, 0.4281]]}, "structure_after_r2scan": {"lattice_angstrom": [[11.451, -0.108, 0.001], [-0.108, 11.7, 0.01], [0.001, 0.01, 11.762]], "sites_fractional": [["Al", 0.9786, 0.1725, 0.1993], ["N", 0.0438, 0.6008, 0.1083], ["N", 0.6954, 0.7809, 0.573], ["Si", 0.1719, 0.4556, 0.4631], ["N", 0.2759, 0.5512, 0.5325], ["N", 0.9274, 0.8491, 0.3081], ["N", 0.2373, 0.3229, 0.5085], ["N", 0.4613, 0.6823, 0.4011], ["Al", 0.5406, 0.7936, 0.4952], ["Al", 0.9452, 0.9082, 0.4534], ["N", 0.46, 0.7376, 0.9674], ["N", 0.1702, 0.4641, 0.3125], ["N", 0.6688, 0.5678, 0.9655], ["N", 0.0326, 0.7885, 0.8244], ["Si", 0.5804, 0.175, 0.3562], ["N", 0.1017, 0.1822, 0.9336], ["N", 0.0516, 0.3154, 0.7485], ["Al", 0.3174, 0.4088, 0.0405], ["Si", 0.0772, 0.3088, 0.0122], ["N", 0.6366, 0.8065, 0.269], ["N", 0.3473, 0.6073, 0.7903], ["N", 0.702, 0.3097, 0.9252], ["Al", 0.5396, 0.0305, 0.8099], ["Al", 0.9685, 0.3587, 0.6217], ["Si", 0.3476, 0.6793, 0.4924], ["Al", 0.7197, 0.5487, 0.1186], ["Si", 0.6938, 0.4065, 0.2804], ["Al", 0.872, 0.6983, 0.3246], ["N", 0.4777, 0.9419, 0.1538], ["Si", 0.0915, 0.5865, 0.2564], ["Si", 0.3774, 0.0092, 0.4048], ["N", 0.6364, 0.0619, 0.2729], ["Al", 0.122, 0.5543, 0.9729], ["N", 0.279, 0.4274, 0.7264], ["Si", 0.7267, 0.8139, 0.1536], ["N", 0.5359, 0.1888, 0.814], ["Si", 0.1415, 0.0102, 0.5666], ["N", 0.8814, 0.2396, 0.5473], ["N", 0.4274, 0.2466, 0.6179], ["Al", 0.3404, 0.858, 0.6728], ["Si", 0.6028, 0.7007, 0.9411], ["N", 0.6739, 0.2981, 0.6516], ["Si", 0.5582, 0.931, 0.2804], ["Al", 0.8099, 0.0372, 0.0145], ["Si", 0.3953, 0.471, 0.814], ["Si", 0.74, 0.3032, 0.5207], ["Si", 0.2911, 0.3124, 0.6462], ["N", 0.0757, 0.2869, 0.1552], ["N", 0.227, 0.6744, 0.9914], ["N", 0.8527, 0.402, 0.7452], ["N", 0.4579, 0.9788, 0.9485], ["Si", 0.1503, 0.0673, 0.0095], ["Si", 0.4263, 0.0594, 0.0723], ["N", 0.1703, 0.9767, 0.8987], ["N", 0.8091, 0.6894, 0.1674], ["N", 0.4225, 0.7605, 0.5971], ["N", 0.682, 0.0716, 0.9323], ["Si", 0.9096, 0.1152, 0.6342], ["N", 0.0549, 0.0942, 0.6629], ["N", 0.8645, 0.0213, 0.5301], ["N", 0.1758, 0.412, 0.9836], ["Al", 0.3267, 0.9666, 0.8665], ["Si", 0.1845, 0.8449, 0.3611], ["N", 0.5872, 0.301, 0.2842], ["N", 0.6485, 0.7149, 0.8048], ["N", 0.2924, 0.8204, 0.8185], ["N", 0.1548, 0.7355, 0.2572], ["Si", 0.0078, 0.6535, 0.7601], ["N", 0.8765, 0.1258, 0.312], ["Si", 0.3319, 0.7039, 0.8964], ["Si", 0.7652, 0.0239, 0.8176], ["Si", 0.7665, 0.2854, 0.7675], ["N", 0.0233, 0.542, 0.8502], ["Si", 0.6611, 0.8136, 0.7055], ["Si", 0.2513, 0.5658, 0.6796], ["N", 0.286, 0.076, 0.525], ["N", 0.4259, 0.1519, 0.3707], ["Al", 0.1452, 0.7402, 0.1022], ["N", 0.9385, 0.3486, 0.9674], ["N", 0.0972, 0.9524, 0.4416], ["N", 0.8704, 0.9547, 0.8965], ["N", 0.3282, 0.3443, 0.1769], ["N", 0.8158, 0.6257, 0.4586], ["N", 0.2197, 0.7602, 0.4726], ["N", 0.6322, 0.5353, 0.247], ["N", 0.999, 0.8235, 0.0689], ["Si", 0.5365, 0.2932, 0.7077], ["N", 0.6591, 0.9505, 0.7439], ["Si", 0.5064, 0.8635, 0.0332], ["Si", 0.9703, 0.4062, 0.834], ["Si", 0.1107, 0.7657, 0.5751], ["Si", 0.9601, 0.9144, 0.1828], ["N", 0.2792, 0.9514, 0.312], ["Si", 0.9258, 0.684, 0.0756], ["N", 0.1283, 0.6537, 0.671], ["N", 0.1743, 0.8924, 0.6538], ["N", 0.826, 0.1444, 0.7548], ["Al", 0.7793, 0.6256, 0.8351], ["Si", 0.9356, 0.8297, 0.9236], ["N", 0.1965, 0.2008, 0.3188], ["Al", 0.5891, 0.4395, 0.9084], ["N", 0.2783, 0.0768, 0.0881], ["N", 0.8091, 0.9506, 0.1476], ["N", 0.6859, 0.1819, 0.4566], ["Al", 0.4684, 0.2819, 0.1836], ["N", 0.0212, 0.4549, 0.5094], ["N", 0.647, 0.8122, 0.032], ["N", 0.4352, 0.4485, 0.9545], ["Al", 0.2066, 0.0661, 0.2319], ["Si", 0.2885, 0.208, 0.4307], ["N", 0.7802, 0.4002, 0.4108], ["N", 0.9653, 0.7859, 0.5506], ["Al", 0.5714, 0.6583, 0.3048], ["N", 0.8321, 0.1707, 0.1013], ["N", 0.5089, 0.1852, 0.0639], ["Si", 0.8136, 0.3127, 0.0419], ["N", 0.8672, 0.6504, 0.7065], ["N", 0.9613, 0.571, 0.3144], ["Si", 0.1504, 0.8688, 0.8021], ["Si", 0.6009, 0.1927, 0.9446], ["Si", 0.1934, 0.3292, 0.2403], ["Si", 0.7711, 0.0836, 0.2187], ["Si", 0.8343, 0.7073, 0.575], ["N", 0.7718, 0.4015, 0.1472], ["Si", 0.3561, 0.12, 0.6575], ["N", 0.5259, 0.4269, 0.761], ["Si", 0.8269, 0.1317, 0.4464], ["N", 0.8656, 0.7017, 0.9462], ["N", 0.4993, 0.9312, 0.4159], ["N", 0.2521, 0.1923, 0.7291], ["N", 0.4017, 0.0008, 0.7228], ["Si", 0.1117, 0.189, 0.7783], ["N", 0.0572, 0.0343, 0.1507], ["Si", 0.9003, 0.5069, 0.4293]]}, "run_times": ["r²SCAN and HSE06 on the channel's crystal in our DFT code (4 atoms): 11 s on 16 vCPUs (Intel Xeon).", "melt, quench and vibrations of the glass with PET-MAD, 6 runs (134 atoms): 1,958 to 2,978 s each on 4 vCPUs (AMD EPYC, Intel Xeon).", "r²SCAN relaxation of the glass in our DFT code, 6 runs (134 atoms): 81 to 222 s each on 16 vCPUs (AMD EPYC, Intel Xeon).", "levels of the glass in our DFT code, once with HSE06 and twice with dielectric-dependent PBE0, 6 runs (134 atoms): 205 to 304 s each on 16 vCPUs (AMD EPYC).", "melt and quench of the insulator on the channel with PET-MAD, 10 runs (317 atoms): 1,089 to 10,343 s each on 16 vCPUs (AMD EPYC, Intel Xeon).", "r²SCAN relaxation of the stack in our DFT code, 10 runs (407 atoms): 292 to 1,102 s each on 16 vCPUs (AMD EPYC, Intel Xeon)."]}